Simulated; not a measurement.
{"formula": "MgIn9Ga2", "space_group": "P4/mmm", "property": "relaxed structure and formation energy", "method": {"name": "r²SCAN", "program": "dft", "known_error": "On alloys and other crystals with few anions or none in our tests, it missed measured formation enthalpies by 0.05 eV per atom and volumes by 1.5% on average. Its competing phases and elements may have used any of our builds. Put on one zero, their energies agreed within 0.13 meV per atom in nine of ten, but about one magnetic run in fifty ended in another state."}, "notes": ["A learned potential took the relaxation's first steps, and DFT finished it. No distortion of lower symmetry was looked for, except any that an order of spins or orbitals brings, so the crystal may be unstable against one.", "The hull is built from a list of measured and predicted phases of these elements, in the same method. Most of those were relaxed by a learned potential and then loosely by DFT, which in a few left the potential's cell as it was.", "The states at the Fermi level are averaged over about 0.1 eV.", "A label such as In1 counts that element's sites, in the structure's order.", "The formation energy is relative to hcp Mg, tetragonal In and α-Ga.", "Our list of phases has no other structure of this formula, so none was compared."], "values": {"formation_energy_eV_per_atom": 0.019, "energy_above_hull_meV_per_atom": 71, "cohesive_energy_eV_per_atom": 2.4, "band_gap_eV": 0.0, "states_at_fermi_level_per_eV_per_atom": 0.37, "unenhanced_sommerfeld_coefficient_mJ_per_K2_per_mol_of_atoms": 0.87, "density_g_per_cm3": 6.82, "volume_Å3_per_atom": 24.31, "magnetic_order": "none", "dimensions_of_bonding": 3, "is_polar": false, "nearest_neighbours_Å": {"In–Ga": 3.24, "In–In": 3.24, "Mg–In": 3.24}, "neighbours": {"Mg": "12 In (4 at 3.24 and 8 at 3.26 Å) [cuboctahedron]", "In1": "4 Mg at 3.24 Å and 8 In at 3.26 Å [cuboctahedron]", "In2": "8 In (4 at 3.24 and 4 at 3.27 Å) and 4 Ga at 3.24 Å [cuboctahedron]", "In3": "4 Ga at 3.24 Å and 8 In (4 at 3.24 and 4 at 3.27 Å) [cuboctahedron]", "In4": "8 In (6 at 3.24 and 2 at 3.26 Å), 2 Mg at 3.26 Å and 2 Ga at 3.27 Å [cuboctahedron]", "Ga": "12 In (8 at 3.24 and 4 at 3.27 Å) [cuboctahedron]"}, "lowest_mixture_of_other_formulas": [{"formula": "In", "space_group": "Cmce", "share_of_atoms": 0.722, "formation_energy_eV_per_atom": -0.019, "lies_below_the_elements_reference": true, "structure_is_by_analogy": true}, {"formula": "Mg2Ga5", "space_group": "I4/mmm", "share_of_atoms": 0.194, "formation_energy_eV_per_atom": -0.137, "structure_is_from": "the Materials Project"}, {"formula": "MgInGa", "space_group": "F-43m", "share_of_atoms": 0.083, "formation_energy_eV_per_atom": -0.144, "structure_is_from": "Alexandria"}], "energy_above_that_mixture_meV_per_atom": 71}, "structure": {"cell": {"a": 4.579, "c": 13.912}, "sites": [["Mg", "1a", 0, 0, 0], ["In", "1c", 0.5, 0.5, 0], ["In", "2e", 0, 0.5, 0.5], ["In", "2h", 0.5, 0.5, 0.3317], ["In", "4i", 0, 0.5, 0.1668], ["Ga", "2g", 0, 0, 0.3348]], "relaxed_in": "r²SCAN", "before_relaxation": {"source": "a calculated one from the Alexandria database", "space_group": "P4/mmm", "cell": {"a": 4.447, "c": 15.389}, "sites": [["Mg", "1a", 0, 0, 0], ["In", "1c", 0.5, 0.5, 0], ["In", "2e", 0, 0.5, 0.5], ["In", "2h", 0.5, 0.5, 0.3334], ["In", "4i", 0, 0.5, 0.1673], ["Ga", "2g", 0, 0, 0.3283]]}}, "notes_on_the_results": {"notes": ["No moments survive from a start with parallel spins."]}, "run_times": {"relaxation_and_ground_state": ["The learned potential PET-MAD, first guess at the structure, which DFT may not use (12 atoms): 11 s on 4 vCPUs (Intel Xeon).", "r²SCAN single point, 3 runs (12 atoms): from 13 s (32 k-points, spin-polarised) to 23 s (128 k-points, spin-polarised, light settings) on 4 vCPUs (Intel Xeon), summing to 50 s.", "r²SCAN relaxation, 3 runs (12 atoms): from 10 s (144 k-points, 2 steps) to 31 s (144 k-points, 15 steps) on 16 vCPUs, summing to 64 s.", "r²SCAN single point with band energies (12 atoms, 144 k-points, bands at 102 k-points): 9 s on 16 vCPUs (AMD EPYC).", "Together these used 24 vCPU-minutes."]}}